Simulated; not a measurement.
{"formula": "Mg5Cu6Al", "space_group": "Immm", "property": "optical response and colour of a metal", "method": {"name": "r²SCAN", "program": "dft", "known_error": "In our tests on 21 metals, its reflectance near 633 nm missed the measured one by 4 percentage points in the median, but by 19 to 28 in copper, TiN and AuAl₂, and in an earlier test by 38 in VN."}, "notes": ["The spectrum is that of independent particles, without local fields or spin–orbit coupling. The free electrons' damping isn't calculated, but taken as 0.1 eV. The transitions between bands are smeared by 0.1 eV, and their lifetimes, which would smooth peaks and dips, are left out.", "A reflectance is a flat surface's at normal incidence, and the colour is that of its mirror reflection in daylight. They and ε are means over polarisations. The film is free-standing and has that mean ε, and the sunlight is AM1.5G. The sphere is far smaller than the wavelength, and a value for a range is a mean over photon energy. The dip is the lowest clear local minimum from 390 to 750 nm, and its place is only rough.", "r²SCAN puts the filled d bands of Cu too high, so any transitions from them begin too low, in a true metal by some tenths of an eV.", "The lowest plasmon is taken as the first energy at which ε₁ rises through zero with an ε₂ under 2, or under 5 if that zero is sharp. The strongest peak of energy loss can lie far higher. Over 8 eV ε₁ often grazes zero, so the plasmon can be many eV wide, and another zero could have counted. Its energy hasn't been tested against measurement."], "values": {"unscreened_plasma_energy_of_free_electrons_eV": 7.39, "least_unscreened_plasma_energy_over_polarisations_eV": 7.02, "polarisation_of_plasmon_and_onset": "none, as they are those of the mean ε", "lowest_plasmon_eV": 14.09, "interband_onset_eV": null, "reflectance_percent": {"450 nm": 80, "550 nm": 78, "633 nm": 67, "650 nm": 66}, "permittivity_at_633_nm": {"ε1": -11, "ε2": 29}, "dip_in_reflectance": {"wavelength_nm": 690, "reflectance_percent": 64}, "interband_ε2": {"0.5 eV": 62, "0.75 eV": 33, "1 eV": 20, "1.25 eV": 15, "1.5 eV": 16, "2 eV": 29, "3 eV": 5.6, "5 eV": 3.6}, "plasmonic_quality_−ε1/ε2_at_633_nm": 0.39, "colour_CIELAB": {"L*": 90, "a*": -5, "b*": -3, "C*": 6}, "sunlight_absorbed_by_an_opaque_piece_percent": 22, "daylight_through_a_10_nm_film_percent": 16, "width_of_hyperbolic_range_eV": 0.0, "absorption_of_a_small_sphere_in_water_um2_per_um3": {"400 to 700 nm": 11, "700 to 1350 nm": 3.8}, "mean_interband_ε2_from_800_to_2500_nm": 25}, "structure": {"cell": {"a": 4.35, "b": 6.213, "c": 13.098}, "sites": [["Mg", "2a", 0, 0, 0], ["Mg", "4i", 0, 0, 0.3248], ["Mg", "4j", 0.5, 0, 0.1639], ["Cu", "4h", 0, 0.2229, 0.5], ["Cu", "8l", 0, 0.2653, 0.158], ["Al", "2d", 0.5, 0, 0.5]], "relaxed_in": "r²SCAN", "starting_structure": "a calculated one from the Alexandria database"}, "ground_state": {"method": "r²SCAN", "program": "dft", "energy_above_hull_meV_per_atom": 62, "magnetic_order": "none"}, "notes_on_the_results": {"notes": ["The free electrons' plasma energy is 7.39 eV (7.7 along a, 7.5 along b and 7.0 along c). With the transitions between bands, the lowest plasmon lies at 14.09 eV, where the mean ε₁ rises through zero and ε₂, with the free electrons' part, is 0.51.", "Up to 8 eV, the mean ε₂ of the transitions between bands has a local peak of 29 at 2.0 eV. It is already over 1 at 0.3 eV, the lowest energy that is looked at, so no onset is given. A clear window, in which it stays under 1 just above the plasmon, is looked for only where the plasmon lies under 5 eV.", "At 633 nm, depending on the polarisation, it reflects 64% along a, 67% along b and 70% along c, a contrast of 6 points.", "Between 0.5 and 5 eV, a small sphere of it in water absorbs with its most prominent peak at 1.72 eV, where its cross-section for each volume is 8.0 μm² per μm³ and ε is −7.8 + 19i for the polarisation that absorbs most. By 5 eV that cross-section has risen further, to 145. The sphere's plasmon needs ε₁ near −3.5 and a small ε₂."]}, "run_times": {"this_property": ["r²SCAN single point with independent-particle optics (12 atoms, 320 k-points, 160-point k-mesh for the optics, 141 bands, k·p interpolation between the k-points): 2.2 min on 4 vCPUs (Intel Xeon)."]}}